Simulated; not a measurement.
{"formula": "RbMnCl3", "space_group": "Pm-3m", "property": "surface energy and band edges", "of": {"face": "(1 0 0)", "terminations": ["RbCl, with MnCl2 at 2.53 Å beneath it as cut", "MnCl2, with RbCl at 2.54 Å beneath it as cut"]}, "method": {"name": "r²SCAN+U (U = 1.7 eV on Mn) on a slab, with HSE06 for the band edges that are marked so", "program": "dft", "known_error": "We haven't tested such a face's values against measurement."}, "notes": ["The slab was started in the crystal's magnetic order, and no other was tried at the face.", "The moments are sizes, for each element's outermost atoms, however deep those lie. Each is within a sphere whose radius is about 0.4 of its atom's shortest bond, so a change in that bond at the face changes the value by that alone.", "The cut breaks 15.6 Rb–Cl (3.59 Å) and 3.9 Mn–Cl (2.54 Å) bonds per nm², for the two new faces together.", "The slab's two sides differ, so its energy and stress are their means, and any pair of numbers is in the order of the terminations.", "With a U, the d or f electrons at a face may have several states, and no other was sought.", "The slab is bare and stoichiometric. A learned potential (PET-OMat) chose its cut and starting positions, from which r²SCAN+U relaxed it, with its middle held. A reconstruction may have been missed.", "The remaining notes are on the crystal's structure and ground state.", "In our tests on five chlorides and bromides, the gap in r²SCAN with a U was up to 1.5 eV too narrow.", "r²SCAN+U can choose the wrong magnetic order, or give one to a crystal that really has none."], "structure": {"cell": {"a": 5.071}, "sites": [["Rb", "1a", 0, 0, 0], ["Mn", "1b", 0.5, 0.5, 0.5], ["Cl", "3c", 0, 0.5, 0.5]], "relaxed_in": "r²SCAN+U (U = 1.7 eV on Mn)", "starting_structure": "a calculated one from the Materials Cloud three-dimensional crystals database, as copied in the data set Massive Atomic Diversity", "slab": {"atoms": 40, "thickness_A": 20.3, "surface_cell": {"a": 7.17, "b": 7.17, "gamma": 90.0}}}, "values": {"mean_surface_energy_J_per_m2": 0.25, "ionisation_energy_eV": null, "electron_affinity_eV": null, "mean_tensile_surface_stress_averaged_over_directions_N_per_m": 0.5, "outer_atoms_move_out_from_slab_middle_A": [{"Rb": -0.39, "Cl": -0.03}, {"Mn": -0.12, "Cl": 0.09}], "moment_within_spheres_of_topmost_atoms_μB": [{"Mn": 4.43}, {"Mn": 4.43}], "their_moment_within_spheres_in_the_crystal_μB": [{"Mn": 4.47}, {"Mn": 4.47}]}, "ground_state": {"method": "r²SCAN+U", "program": "dft", "energy_above_hull_meV_per_atom": 0, "magnetic_order": "antiferromagnetic"}, "notes_on_the_results": {"notes": ["Once relaxed, the slab seems to have an electric field inside, which tilts its levels from one face to the other. So its levels are unreliable, and aren't given as values.", "Another cut of this face gives 0.35 J/m²."]}, "run_times": {"this_property": ["The learned potential PET-OMat, first guess at the structure, which DFT may not use (10 atoms): 13 s on 4 vCPUs (AMD EPYC).", "The learned potential PET-OMat, screening and relaxations of candidate slabs, 3 runs (at most 96 atoms): from 62 s (1 face) to 3.1 min (7 faces) on 16 vCPUs, summing to 6.0 min.", "r²SCAN+U relaxation in a fixed cell, 8 runs (spin-polarised, cell with vacuum): from 14 s (30 atoms, 9 k-points, 4 steps) to 3.6 min (80 atoms, 4 k-points, 8 steps) on 16 vCPUs, summing to 6.9 min.", "r²SCAN+U single point, 10 runs (spin-polarised, cell with vacuum): from 8 s (30 atoms, 9 k-points) to 82 s (50 atoms, 6 k-points) on 16 vCPUs, summing to 5.2 min.", "r²SCAN+U single point, 6 runs (spin-polarised): from 11 s (10 atoms, 72 k-points) to 59 s (30 atoms, 4 k-points, cell with vacuum) on 4 vCPUs (Intel Xeon), summing to 3.1 min.", "r²SCAN+U single point with band energies, 4 runs (spin-polarised, cell with vacuum): from 41 s (40 atoms, 9 k-points, bands at 10 k-points) to 2.5 min (80 atoms, 6 k-points, bands at 17 k-points) on 16 vCPUs, summing to 6.3 min.", "r²SCAN+U single point with band energies (10 atoms, 3×3×3 k-mesh, bands at 1 k-point, spin-polarised): 6 s on 4 vCPUs (Intel Xeon).", "HSE06 single point with band energies (10 atoms, 3×3×3 k-mesh, bands at 2 k-points, spin-polarised): 9 s on 16 vCPUs (AMD EPYC).", "HSE06 single point, 4 runs (spin-polarised, cell with vacuum): from 38 s (30 atoms, 4 k-points) to 98 s (50 atoms, 2 k-points) on 16 vCPUs (AMD EPYC), summing to 4.4 min.", "Together these used 7.9 vCPU-hours.", "These runs were for 4 cuts of its faces together."]}}